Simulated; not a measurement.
{"material": "amorphous Ge₃₅As₅Se₆₀", "nominal_atomic_percent": {"As": 5.0, "Ge": 35.0, "Se": 60.0}, "how_its_cells_were_made": "A learned potential (a NEP) cooled 6 melts of about 100 atoms (starting temperature 1200 K) at 0.7 K/ps, under 0.3 GPa, and another, PET-MAD, annealed them. VASP, in r²SCAN+rVV10 without spin, then relaxed each glass's atoms and volume at 0 K. The melts were cooled under a load, which was chosen to bring six trial glasses near their measured densities. So fast a quench leaves more disorder than a real glass has, and the composition may really crystallise or unmix.", "cell": "Number 4 of 6. One cell's values scatter about the glass's.", "atoms_in_the_cell": {"As": 6, "Ge": 35, "Se": 60}, "structure": {"method": "A learned potential's quench, last relaxed in r²SCAN+rVV10 by our DFT code.", "cubic_cell_side_angstrom": 14.422, "positions_angstrom": {"As": [[5.12, 2.46, 12.11], [14.14, 10.58, 11.68], [5.42, 2.99, 9.7], [10.44, 4.41, 3.15], [2.95, 5.01, 4.47], [6.12, 14.09, 13.78]], "Ge": [[14.15, 6.73, 1.65], [8.65, 3.86, 13.65], [13.2, 10.05, 1.98], [9.22, 9.99, 10.04], [2.16, 1.89, 6.12], [12.35, 9.61, 10.32], [0.79, 8.36, 8.76], [1.62, 6.35, 9.83], [3.86, 12.95, 13.72], [8.14, 5.11, 3.68], [12.22, 11.49, 13.49], [1.94, 4.64, 2.33], [1.44, 3.53, 13.33], [7.48, 6.97, 0.63], [3.83, 11.62, 2.82], [14.24, 5.22, 12.3], [6.0, 10.43, 0.18], [6.5, 9.44, 7.75], [8.83, 4.31, 10.08], [10.44, 2.1, 4.12], [7.25, 13.06, 9.49], [1.55, 12.22, 5.63], [0.11, 14.23, 12.76], [5.06, 12.87, 6.25], [9.22, 11.34, 4.76], [7.49, 1.87, 2.04], [6.44, 4.46, 12.74], [9.96, 4.5, 6.57], [3.85, 7.92, 7.68], [13.4, 0.88, 5.68], [0.05, 8.64, 13.16], [12.34, 11.56, 5.25], [11.47, 13.31, 10.69], [4.52, 0.86, 8.82], [8.63, 0.76, 10.69]], "Se": [[10.48, 2.19, 6.51], [7.71, 5.01, 6.03], [5.45, 0.95, 1.27], [10.52, 5.28, 8.75], [0.29, 4.47, 9.91], [10.6, 13.11, 5.68], [4.99, 9.65, 2.17], [12.87, 8.1, 8.6], [8.48, 0.69, 3.8], [2.78, 2.98, 0.8], [11.4, 5.53, 5.02], [3.72, 5.84, 8.82], [0.15, 3.08, 5.91], [10.04, 3.21, 11.81], [7.81, 9.05, 13.97], [13.2, 8.11, 3.34], [7.73, 2.44, 8.94], [3.98, 3.0, 4.98], [5.44, 6.05, 14.17], [9.51, 5.91, 0.02], [14.08, 11.52, 6.9], [7.59, 7.35, 2.99], [13.46, 13.31, 0.18], [5.54, 8.14, 6.03], [13.4, 12.1, 3.2], [5.23, 13.19, 3.94], [13.82, 13.5, 10.54], [12.81, 7.25, 14.11], [2.66, 13.04, 1.32], [8.6, 8.5, 8.3], [2.45, 14.05, 12.15], [0.77, 10.01, 0.57], [7.08, 11.73, 7.11], [6.47, 3.94, 2.5], [7.23, 5.81, 10.89], [10.63, 0.59, 9.35], [2.06, 6.91, 1.45], [4.94, 13.32, 10.12], [2.21, 10.52, 4.09], [9.3, 1.98, 0.52], [12.44, 1.2, 3.36], [13.97, 2.06, 12.96], [10.52, 8.74, 11.57], [5.77, 0.65, 6.8], [7.32, 12.36, 0.51], [4.32, 10.74, 12.96], [11.12, 10.35, 0.89], [3.17, 12.07, 7.38], [10.32, 12.89, 12.65], [11.08, 11.37, 9.1], [3.05, 3.44, 11.43], [10.95, 9.67, 5.21], [7.38, 11.09, 10.94], [1.78, 8.37, 6.63], [1.3, 14.39, 4.65], [1.54, 10.2, 9.97], [13.91, 4.47, 2.16], [4.78, 9.41, 9.33], [2.23, 1.27, 8.46], [1.74, 6.96, 12.27]]}}, "density": {"method": "The volume that VASP's r²SCAN+rVV10 gave after the learned potential's quench.", "known_error": "It was about 4% under the measured density in 32 chalcogenide glasses and films.", "g_per_cm3": 4.28}, "thermal_conductivity": {"method": "Calculated by the harmonic theory of Allen and Feldman, in r²SCAN+rVV10 without spin, by our plane-wave PAW DFT code. That relaxed the cell's atoms again at its volume, to 0.003 eV/Å, and found its force constants by perturbation theory, at 300 eV and Γ. They were interpolated to 4×4×4 wavevectors, with the long-ranged forces of the Born charges. A mode's diffusivity sums its couplings to the others by the heat flux, and we gave that sum's delta function a Gaussian's standard deviation of 0.42 meV, which is four spacings of the lower half of the modes. The modes have Bose–Einstein statistics, and the structure is frozen at every temperature. Anharmonicity, the long free paths of sound waves, any electrons' heat and a film's interfaces are left out.", "known_error": "It usually reads low, and it failed its check on changes. For about 35 chalcogenide glasses and films at room temperature, it gave a median of about 0.75 of the measured value, and 0.6 to 1.15 for eight in ten. Most bulk selenides read about 0.7, as did Ge₂Sb₂Te₅, the best-measured film, while one laboratory's films and two Te-rich glasses mostly read high. It followed the changes among bulk Ge–Ga–Se glasses, but among like tellurides it did worse than assuming none. Other temperatures are unchecked, and many such glasses soften or crystallise below 600 K.", "at_300_k_w_per_m_k": 0.154, "along_x_y_and_z_at_300_k_w_per_m_k": [0.151, 0.16, 0.151], "by_temperature_w_per_m_k": {"100 K": 0.134, "150 K": 0.145, "200 K": 0.15, "250 K": 0.152, "300 K": 0.154, "400 K": 0.155, "500 K": 0.156, "600 K": 0.157}}, "dielectric_response": {"method": "Perturbation theory in r²SCAN+rVV10 by our DFT code, on one shifted k-point, with the ions' part from the harmonic modes at Γ. One soft mode can dominate that part in a cell.", "known_error": "These weren't checked against measurements, and defect levels in a quenched cell's gap can inflate them. In 99 chalcogenide cells the electronic constant was a median 6% above that of a method in VASP, and the static one 9%.", "electronic_dielectric_constant": 7.33, "static_dielectric_constant": 11.4, "mean_born_charges_e": {"As": 0.66, "Ge": 2.23, "Se": -1.37}}, "run_times": ["r²SCAN+rVV10 relaxation, perturbation theory with a field and Allen–Feldman sums in our DFT code (101 atoms): 1,095 s on 16 vCPUs (AMD EPYC)."]}